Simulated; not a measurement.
{"material": "amorphous Sn₅₈Ga₃₃Ge₉ oxide", "family": "amorphous oxide semiconductors", "design": {"base": "Sn", "second": "Ge", "second_percent": 9, "third": "Ga", "third_percent": 33, "fourth": null, "fourth_percent": 0}, "nominal_atomic_percent": {"Ga": 11.64, "Ge": 3.17, "O": 64.73, "Sn": 20.46}, "method": "One cell of this glass, which learned potentials quenched from the melt and DFT then relaxed. One cell's values scatter about the glass's. Springs kept the hot anions from pairing. So fast a quench leaves more disorder than a real glass has, and the composition may really crystallise or unmix. VASP then calculated the cells in r²SCAN+rVV10 at one k-point, without spin. A cell counts as relaxed if no force is over 0.15 eV/Å. A learned potential proposes how the ions follow a strain or a field, and directions in which it slides are pinned. That can leave one cell's modulus a fifth too high. The moduli are Voigt's averages, an upper bound. Neighbours are counted within 1.32 times the cation's usual distance to its three nearest anions, and their means are over the cations. The mean bond length averages each kind of bond's median. The formation energy is from the elements' crystals and molecules, whose runs had their own cutoff and k-meshes, with no correction. The electrons' responses are plain r²SCAN's. The spectrum is of independent electrons on a finer mesh, with the empty bands raised by HSE06's shift. Tauc's line is fitted where α is 30,000 to 200,000 per cm, and no gap is given where it ends well below the cells' lowest transitions. The index is at 633 nm, from ε∞ in a finite field, with that spectrum's dispersion.", "check_against_measurements": {"summary": "Against measurements on dense films and bulk glasses of oxides and oxynitrides, this method's mean error, and its root-mean-square error in a change, were: density 1% low and 5% (45 cases); Young's modulus 18% low and 21% (29 cases); index 1% high and 3% (34 cases); dielectric constant κ 3% low and 37% (76 cases); Tauc gap 13% low and 23% (31 cases, and 1 with no value). Over amorphous materials of all sorts, they were 1% high and 2% for 50 bond lengths, and 1% high and 13% for 53 coordination numbers. No formation energy or thermal conductivity was compared.", "properties": {"density": {"bar": "met", "least_change_taken_as_resolved": "12%"}, "Young's modulus": {"bar": "missed, with an error in a change of 21% (23% among films), against a bar of 11% and 64% for predicting no change", "least_change_taken_as_resolved": "26%"}, "refractive index": {"bar": "missed, with an error in a change of 4.1% among films, against a bar of 3.5% and 19% for predicting no change", "least_change_taken_as_resolved": "7%"}, "dielectric constant κ": {"bar": "missed, with an error in a change of 37% (45% among films), against a bar of 15% and 90% for predicting no change", "least_change_taken_as_resolved": "57%"}, "mean bond length": {"bar": "missed, with an error in a change of 2.7% among films, against a bar of 2% and 22% for predicting no change", "least_change_taken_as_resolved": "4%"}, "mean coordination number": {"bar": "missed, with an error in a change of 13% (15% among films), against a bar of 10% and 69% for predicting no change", "least_change_taken_as_resolved": "17%"}}}, "atoms_in_the_cell": {"Ga": 12, "Ge": 3, "O": 66, "Sn": 21}, "density_g_per_cm3": 5.944, "youngs_modulus_gpa": 123.653, "mean_coordination": 5.306, "mean_bond_length_angstrom": 1.995, "formation_energy_ev_per_atom": -1.807, "bulk_modulus_gpa": 121.133, "shear_modulus_gpa": 46.491, "failures": [], "structure_from_the_learned_potential": {"cubic_cell_side_angstrom": 10.896, "positions_angstrom": {"Ga": [[7.013, 1.135, 10.043], [2.3, 3.954, 7.325], [0.862, 8.106, 8.596], [9.61, 2.889, 0.228], [1.549, 0.825, 7.618], [1.24, 2.278, 4.779], [6.205, 2.608, 5.78], [3.682, 4.049, 4.38], [8.767, 10.011, 2.285], [8.962, 6.542, 1.64], [5.004, 9.091, 9.728], [7.401, 5.922, 10.46]], "Ge": [[9.88, 10.133, 7.288], [5.037, 3.448, 10.786], [10.795, 5.01, 5.791]], "O": [[6.934, 6.731, 6.04], [4.503, 2.49, 4.9], [1.908, 2.355, 6.553], [3.46, 5.465, 3.076], [5.687, 0.802, 6.25], [7.511, 7.348, 9.295], [6.51, 4.483, 9.905], [2.773, 4.075, 9.076], [5.19, 9.154, 7.898], [6.255, 9.339, 5.276], [3.607, 2.475, 0.3], [2.253, 7.318, 1.999], [3.987, 7.226, 5.555], [6.006, 3.995, 6.994], [1.204, 10.214, 1.552], [10.387, 3.4, 5.221], [4.849, 6.203, 8.238], [3.707, 9.54, 4.885], [10.684, 0.812, 7.15], [1.221, 4.372, 0.849], [0.321, 9.033, 7.009], [10.815, 3.472, 9.71], [8.427, 2.283, 9.741], [8.465, 0.72, 3.251], [5.495, 4.858, 4.336], [1.982, 3.553, 3.705], [8.588, 3.18, 1.662], [6.653, 0.835, 0.887], [9.097, 8.218, 0.89], [8.757, 4.98, 8.12], [4.099, 10.284, 10.881], [7.425, 2.745, 4.364], [4.373, 5.145, 0.267], [2.381, 0.816, 4.084], [3.795, 9.358, 2.341], [1.372, 6.441, 9.857], [8.565, 7.051, 3.533], [7.087, 9.295, 2.615], [0.2, 1.777, 0.703], [10.07, 9.355, 3.488], [2.927, 10.711, 7.081], [8.4, 8.863, 7.35], [5.344, 7.291, 3.104], [2.521, 7.621, 7.953], [3.381, 4.716, 6.101], [5.756, 3.457, 1.64], [0.683, 4.933, 7.357], [1.444, 8.518, 4.282], [9.75, 6.463, 5.843], [0.944, 5.841, 4.588], [5.438, 0.716, 3.066], [1.245, 9.21, 10.106], [9.202, 5.472, 0.006], [10.639, 6.29, 2.413], [10.832, 1.044, 4.354], [9.13, 10.688, 0.559], [7.186, 10.567, 8.968], [3.866, 7.775, 10.444], [7.901, 2.288, 6.827], [1.496, 1.092, 9.465], [5.702, 2.298, 9.457], [10.123, 7.17, 8.637], [8.632, 10.786, 6.06], [7.075, 6.122, 1.378], [6.39, 9.055, 0.061], [9.833, 10.046, 9.145]], "Sn": [[5.398, 5.401, 2.279], [7.146, 2.063, 2.463], [8.289, 9.105, 10.176], [1.52, 5.292, 2.497], [7.407, 3.468, 8.386], [3.342, 6.082, 9.497], [6.921, 7.932, 4.171], [0.162, 10.867, 10.681], [4.301, 0.515, 4.72], [6.812, 10.176, 6.96], [9.03, 1.653, 5.126], [10.549, 7.45, 4.097], [0.975, 10.376, 3.547], [8.431, 6.879, 7.447], [5.508, 10.184, 1.598], [1.764, 2.838, 10.584], [2.612, 8.919, 0.703], [10.609, 5.388, 9.393], [3.413, 7.826, 3.671], [5.159, 5.724, 6.332], [3.5, 8.845, 6.773]]}}, "structure_relaxed_by_dft": {"cubic_cell_side_angstrom": 10.875, "positions_angstrom": {"Ga": [[6.997, 1.118, 10.025], [2.307, 3.95, 7.324], [0.863, 8.083, 8.564], [9.588, 2.887, 0.229], [1.567, 0.835, 7.598], [1.231, 2.276, 4.757], [6.189, 2.611, 5.761], [3.667, 4.045, 4.359], [8.747, 9.991, 2.279], [8.944, 6.528, 1.653], [5.0, 9.077, 9.703], [7.384, 5.906, 10.443]], "Ge": [[9.868, 10.101, 7.248], [5.025, 3.422, 10.777], [10.783, 5.002, 5.792]], "O": [[6.913, 6.717, 6.026], [4.483, 2.49, 4.887], [1.91, 2.362, 6.525], [3.447, 5.466, 3.061], [5.679, 0.805, 6.242], [7.491, 7.34, 9.276], [6.493, 4.452, 9.905], [2.789, 4.053, 9.079], [5.188, 9.134, 7.869], [6.22, 9.321, 5.269], [3.591, 2.46, 0.348], [2.226, 7.303, 1.988], [3.978, 7.207, 5.535], [5.984, 3.991, 6.987], [1.19, 10.193, 1.547], [10.363, 3.398, 5.208], [4.856, 6.189, 8.23], [3.697, 9.518, 4.856], [10.673, 0.807, 7.137], [1.217, 4.381, 0.832], [0.329, 8.992, 6.945], [10.803, 3.456, 9.683], [8.412, 2.274, 9.719], [8.446, 0.728, 3.244], [5.493, 4.849, 4.319], [1.961, 3.55, 3.663], [8.568, 3.195, 1.667], [6.63, 0.844, 0.892], [9.093, 8.21, 0.896], [8.724, 4.966, 8.122], [4.081, 10.275, 10.854], [7.419, 2.767, 4.355], [4.365, 5.134, 0.286], [2.377, 0.821, 4.058], [3.784, 9.331, 2.329], [1.381, 6.431, 9.831], [8.547, 7.056, 3.539], [7.06, 9.281, 2.616], [0.202, 1.769, 0.714], [10.051, 9.335, 3.488], [2.952, 10.713, 7.031], [8.392, 8.834, 7.293], [5.325, 7.281, 3.086], [2.537, 7.617, 7.938], [3.366, 4.719, 6.082], [5.741, 3.445, 1.652], [0.681, 4.924, 7.368], [1.446, 8.5, 4.273], [9.724, 6.444, 5.844], [0.959, 5.839, 4.598], [5.424, 0.714, 3.075], [1.247, 9.192, 10.076], [9.193, 5.453, 0.015], [10.615, 6.27, 2.438], [10.799, 1.034, 4.346], [9.109, 10.68, 0.546], [7.179, 10.535, 8.938], [3.874, 7.752, 10.444], [7.891, 2.276, 6.818], [1.511, 1.082, 9.453], [5.664, 2.271, 9.437], [10.096, 7.155, 8.624], [8.618, 10.764, 6.022], [7.059, 6.112, 1.386], [6.384, 9.046, 0.07], [9.828, 10.006, 9.112]], "Sn": [[5.384, 5.387, 2.275], [7.131, 2.069, 2.464], [8.28, 9.086, 10.158], [1.509, 5.287, 2.49], [7.382, 3.451, 8.37], [3.354, 6.066, 9.494], [6.893, 7.919, 4.16], [0.162, 10.844, 10.655], [4.286, 0.516, 4.723], [6.809, 10.162, 6.938], [9.012, 1.663, 5.118], [10.526, 7.44, 4.117], [0.972, 10.356, 3.541], [8.404, 6.856, 7.434], [5.488, 10.175, 1.599], [1.764, 2.824, 10.578], [2.601, 8.897, 0.699], [10.596, 5.377, 9.387], [3.4, 7.806, 3.658], [5.146, 5.715, 6.317], [3.505, 8.832, 6.746]]}}, "run_times": ["melt and quench on the learned potential PET-MAD-S 1.6 (with VASP's single points, to correct its pressure), 6 runs (102 atoms): 2,424 to 4,033 s each on 16 vCPUs (AMD EPYC, Intel Xeon).", "r²SCAN+rVV10 relaxation in VASP, 6 runs (102 atoms): 836 to 1,835 s each on 16 vCPUs (AMD EPYC, Intel Xeon).", "r²SCAN response to a field in VASP, 4 runs (102 atoms): 2,515 to 3,643 s each on 16 vCPUs (AMD EPYC, Intel Xeon).", "r²SCAN+rVV10 force constants in VASP, 4 runs (102 atoms): 1,628 to 2,254 s each on 16 vCPUs (AMD EPYC, Intel Xeon).", "r²SCAN+rVV10 elastic constants in VASP, 6 runs (102 atoms): 2,688 to 3,545 s each on 16 vCPUs (AMD EPYC).", "HSE06 levels in VASP, 4 runs (102 atoms): 264 to 396 s each on 16 vCPUs (AMD EPYC, Intel Xeon).", "r²SCAN optical spectrum in VASP, 4 runs (102 atoms): 1,699 to 2,208 s each on 16 vCPUs (AMD EPYC).", "r²SCAN response to a field in VASP (again, by damped steps, as the Born charges had missed their sum rule) (102 atoms): 7,383 s on 16 vCPUs (AMD EPYC)."]}